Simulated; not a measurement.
{"material": "amorphous Sc₀.₆Y₀.₄O₀.₉₁N₀.₃₉ on GaN", "family": "amorphous insulators on GaN and silicon carbide", "design": {"channel": "GaN", "host": "Sc", "guest": "Y", "share": 0.4, "nitrogen": 0.3}, "what": "one periodic stack of amorphous Sc₀.₆Y₀.₄O₀.₉₁N₀.₃₉ and GaN(0001), with two interfaces", "formula": "Ga120Sc30Y20H18N142O51", "method": "Quenched from the melt with the learned potential PET-MAD, and partly relaxed in r²SCAN with the channel's inner planes held. The barriers use this stack's line-up, HSE06 edges for the channel, and dielectric-dependent PBE0 edges for the vibrating glass. The channel is two mirrored halves, whose backs are capped with hydrogen and face each other across a gap.", "check_against_measurements": {"summary": "Barriers for holes were compared with 18 photoemission values from three groups, mostly of simple oxides on GaN. A change of insulator within one group's values was 0.63 eV off, against 1.03 eV for predicting no change, but among the metal oxides alone it was hardly better than predicting no change. Barriers for electrons failed the same check (1.6 eV off, no better than no change), and oxynitrides, the interface's own dipole and the other properties are unchecked.", "properties": {"barrier for holes": {"bar": "missed, with an error in a change of 0.63 eV, where 0.5 was allowed and predicting no change gives 1.03", "least_change_taken_as_resolved": "0.65 eV"}}, "failed": {"barrier for electrons": "an error in a change of 1.63 eV, against a bar of 0.50 and 1.60 for predicting no change"}}, "known_limit": "Against 12 measured cases on GaN and SiC, ten of this method's conduction edges were within about 0.8 eV, as often high as low. MgO's was about 3 eV too low, and that of an oxide of Al and Ti 1.5 eV too high. So a change in the barrier for electrons between insulators was no better than predicting none.", "caveats": ["By our own rule, a cell is partly crystallised if its cations' strongest Bragg peak is over half a perfect crystal's. Glassy ones have 0.15 to 0.4 of it, and some lie between.", "The hybrid's gaps of these glasses can miss those of real films by about 2 eV either way. Silica's is 9.9 eV against a measured 8.9 (Afanas'ev and Stesmans, 2000), and MgO's barriers on GaN are 2.3 eV for holes and 0.1 for electrons, against a measured 1.2 and 2.8 (Supardan and colleagues, 2019)."], "quench_ps": 13.8, "partly_crystallised": false, "strongest_bragg_peak_of_the_cations": 0.21, "barriers_ev": {"electrons": 1.348, "holes": -0.49}, "r2scan_gap_at_one_k_point_ev": 1.499, "largest_force_left_ev_angstrom": 0.092, "structure_from_learned_potential": {"lattice_angstrom": [[9.567, 5.524, 0.0], [-9.567, 5.524, 0.0], [0.0, 0.0, 47.869]], "sites_fractional": [["Ga", 0.0004, 0.4982, 0.584], ["Ga", 0.1665, 0.8365, 0.5878], ["Ga", 0.9949, 0.9945, 0.59], ["Ga", 0.1683, 0.331, 0.5841], ["Ga", 0.3354, 0.6651, 0.5872], ["Ga", 0.3346, 0.1629, 0.5873], ["Ga", 0.5017, 0.4985, 0.5858], ["Ga", 0.668, 0.8328, 0.578], ["Ga", 0.4993, 0.9991, 0.5887], ["Ga", 0.6655, 0.3272, 0.587], ["Ga", 0.8352, 0.6682, 0.5863], ["Ga", 0.8353, 0.1661, 0.5853], ["N", 0.1712, 0.6692, 0.5732], ["N", 0.3367, 0.9982, 0.5731], ["N", 0.1644, 0.1605, 0.5735], ["N", 0.3361, 0.5008, 0.5729], ["N", 0.4999, 0.8334, 0.5736], ["N", 0.5009, 0.3324, 0.5728], ["N", 0.6656, 0.6647, 0.5719], ["N", 0.8348, 0.9997, 0.5724], ["N", 0.6656, 0.1608, 0.5731], ["N", 0.8303, 0.4975, 0.5723], ["N", 0.0003, 0.8347, 0.5727], ["N", 0.0007, 0.3296, 0.5714], ["Ga", 0.1674, 0.668, 0.5322], ["Ga", 0.3335, 0.9997, 0.5324], ["Ga", 0.1664, 0.1647, 0.5326], ["Ga", 0.3338, 0.5004, 0.5318], ["Ga", 0.4977, 0.8339, 0.5314], ["Ga", 0.4999, 0.3325, 0.5321], ["Ga", 0.6668, 0.6643, 0.5307], ["Ga", 0.8366, 0.0023, 0.5311], ["Ga", 0.666, 0.1658, 0.5322], ["Ga", 0.8324, 0.4994, 0.5319], ["Ga", 0.0006, 0.8342, 0.5324], ["Ga", 0.0002, 0.333, 0.5311], ["N", 0.0, 0.5, 0.5185], ["N", 0.1667, 0.8333, 0.5185], ["N", 0.0, 0.0, 0.5185], ["N", 0.1667, 0.3333, 0.5185], ["N", 0.3333, 0.6667, 0.5185], ["N", 0.3333, 0.1667, 0.5185], ["N", 0.5, 0.5, 0.5185], ["N", 0.6667, 0.8333, 0.5185], ["N", 0.5, 0.0, 0.5185], ["N", 0.6667, 0.3333, 0.5185], ["N", 0.8333, 0.6667, 0.5185], ["N", 0.8333, 0.1667, 0.5185], ["Ga", 0.0, 0.5, 0.4776], ["Ga", 0.1667, 0.8333, 0.4776], ["Ga", 0.0, 0.0, 0.4776], ["Ga", 0.1667, 0.3333, 0.4776], ["Ga", 0.3333, 0.6667, 0.4776], ["Ga", 0.3333, 0.1667, 0.4776], ["Ga", 0.5, 0.5, 0.4776], ["Ga", 0.6667, 0.8333, 0.4776], ["Ga", 0.5, 0.0, 0.4776], ["Ga", 0.6667, 0.3333, 0.4776], ["Ga", 0.8333, 0.6667, 0.4776], ["Ga", 0.8333, 0.1667, 0.4776], ["N", 0.1667, 0.6667, 0.4642], ["N", 0.3333, 1.0, 0.4642], ["N", 0.1667, 0.1667, 0.4642], ["N", 0.3333, 0.5, 0.4642], ["N", 0.5, 0.8333, 0.4642], ["N", 0.5, 0.3333, 0.4642], ["N", 0.6667, 0.6667, 0.4642], ["N", 0.8333, 1.0, 0.4642], ["N", 0.6667, 0.1667, 0.4642], ["N", 0.8333, 0.5, 0.4642], ["N", 0.0, 0.8333, 0.4642], ["N", 1.0, 0.3333, 0.4642], ["Ga", 0.1667, 0.6667, 0.4234], ["Ga", 0.3333, 1.0, 0.4234], ["Ga", 0.1667, 0.1667, 0.4234], ["Ga", 0.3333, 0.5, 0.4234], ["Ga", 0.5, 0.8333, 0.4234], ["Ga", 0.5, 0.3333, 0.4234], ["Ga", 0.6667, 0.6667, 0.4234], ["Ga", 0.8333, 1.0, 0.4234], ["Ga", 0.6667, 0.1667, 0.4234], ["Ga", 0.8333, 0.5, 0.4234], ["Ga", 0.0, 0.8333, 0.4234], ["Ga", 1.0, 0.3333, 0.4234], ["N", 0.0, 0.5, 0.41], ["N", 0.1667, 0.8333, 0.41], ["N", 0.0, 0.0, 0.41], ["N", 0.1667, 0.3333, 0.41], ["N", 0.3333, 0.6667, 0.41], ["N", 0.3333, 0.1667, 0.41], ["N", 0.5, 0.5, 0.41], ["N", 0.6667, 0.8333, 0.41], ["N", 0.5, 0.0, 0.41], ["N", 0.6667, 0.3333, 0.41], ["N", 0.8333, 0.6667, 0.41], ["N", 0.8333, 0.1667, 0.41], ["Ga", 0.0, 0.5, 0.3691], ["Ga", 0.1667, 0.8333, 0.3691], ["Ga", 0.0, 0.0, 0.3691], ["Ga", 0.1667, 0.3333, 0.3691], ["Ga", 0.3333, 0.6667, 0.3691], ["Ga", 0.3333, 0.1667, 0.3691], ["Ga", 0.5, 0.5, 0.3691], ["Ga", 0.6667, 0.8333, 0.3691], ["Ga", 0.5, 0.0, 0.3691], ["Ga", 0.6667, 0.3333, 0.3691], ["Ga", 0.8333, 0.6667, 0.3691], ["Ga", 0.8333, 0.1667, 0.3691], ["N", 0.1667, 0.6667, 0.3557], ["N", 0.3333, 1.0, 0.3557], ["N", 0.1667, 0.1667, 0.3557], ["N", 0.3333, 0.5, 0.3557], ["N", 0.5, 0.8333, 0.3557], ["N", 0.5, 0.3333, 0.3557], ["N", 0.6667, 0.6667, 0.3557], ["N", 0.8333, 1.0, 0.3557], ["N", 0.6667, 0.1667, 0.3557], ["N", 0.8333, 0.5, 0.3557], ["N", 0.0, 0.8333, 0.3557], ["N", 1.0, 0.3333, 0.3557], ["H", 0.3333, 1.0, 0.3344], ["H", 0.1667, 0.1667, 0.3344], ["H", 0.3333, 0.5, 0.3344], ["H", 0.5, 0.8333, 0.3344], ["H", 0.6667, 0.6667, 0.3344], ["H", 0.6667, 0.1667, 0.3344], ["H", 0.8333, 0.5, 0.3344], ["H", 0.0, 0.8333, 0.3344], ["H", 1.0, 0.3333, 0.3344], ["Ga", 0.0018, 0.5015, 0.0077], ["Ga", 0.1626, 0.8257, 0.999], ["Ga", 0.0006, 0.0056, 0.9961], ["Ga", 0.171, 0.3394, 0.0012], ["Ga", 0.3369, 0.671, 0.0009], ["Ga", 0.3308, 0.1684, 0.996], ["Ga", 0.5033, 0.4993, 0.9985], ["Ga", 0.67, 0.8334, 0.9965], ["Ga", 0.5011, 0.0024, 0.0075], ["Ga", 0.6704, 0.3348, 0.9965], ["Ga", 0.8362, 0.6716, 0.0068], ["Ga", 0.8349, 0.1681, 0.9999], ["N", 0.1685, 0.6665, 0.015], ["N", 0.3298, 0.9985, 0.0121], ["N", 0.1672, 0.169, 0.0128], ["N", 0.3407, 0.506, 0.0134], ["N", 0.5056, 0.8365, 0.0138], ["N", 0.5014, 0.3308, 0.0121], ["N", 0.6671, 0.6677, 0.0132], ["N", 0.8336, 0.0001, 0.0125], ["N", 0.6692, 0.1704, 0.0136], ["N", 0.8343, 0.5022, 0.0138], ["N", 0.0025, 0.8396, 0.0134], ["N", 0.0002, 0.3341, 0.0144], ["Ga", 0.1687, 0.6685, 0.0556], ["Ga", 0.3313, 0.0009, 0.0542], ["Ga", 0.1667, 0.1661, 0.0534], ["Ga", 0.3348, 0.5004, 0.0542], ["Ga", 0.5016, 0.8325, 0.0549], ["Ga", 0.4994, 0.3323, 0.0529], ["Ga", 0.6644, 0.6668, 0.0546], ["Ga", 0.8337, 0.9992, 0.0532], ["Ga", 0.6689, 0.1691, 0.0548], ["Ga", 0.8314, 0.4987, 0.0557], ["Ga", 0.0019, 0.8367, 0.0545], ["Ga", 0.0003, 0.3314, 0.0554], ["N", 0.0, 0.5, 0.0676], ["N", 0.1667, 0.8333, 0.0676], ["N", 0.0, 0.0, 0.0676], ["N", 0.1667, 0.3333, 0.0676], ["N", 0.3333, 0.6667, 0.0676], ["N", 0.3333, 0.1667, 0.0676], ["N", 0.5, 0.5, 0.0676], ["N", 0.6667, 0.8333, 0.0676], ["N", 0.5, 0.0, 0.0676], ["N", 0.6667, 0.3333, 0.0676], ["N", 0.8333, 0.6667, 0.0676], ["N", 0.8333, 0.1667, 0.0676], ["Ga", 0.0, 0.5, 0.1085], ["Ga", 0.1667, 0.8333, 0.1085], ["Ga", 0.0, 0.0, 0.1085], ["Ga", 0.1667, 0.3333, 0.1085], ["Ga", 0.3333, 0.6667, 0.1085], ["Ga", 0.3333, 0.1667, 0.1085], ["Ga", 0.5, 0.5, 0.1085], ["Ga", 0.6667, 0.8333, 0.1085], ["Ga", 0.5, 0.0, 0.1085], ["Ga", 0.6667, 0.3333, 0.1085], ["Ga", 0.8333, 0.6667, 0.1085], ["Ga", 0.8333, 0.1667, 0.1085], ["N", 0.1667, 0.6667, 0.1219], ["N", 0.3333, 1.0, 0.1219], ["N", 0.1667, 0.1667, 0.1219], ["N", 0.3333, 0.5, 0.1219], ["N", 0.5, 0.8333, 0.1219], ["N", 0.5, 0.3333, 0.1219], ["N", 0.6667, 0.6667, 0.1219], ["N", 0.8333, 1.0, 0.1219], ["N", 0.6667, 0.1667, 0.1219], ["N", 0.8333, 0.5, 0.1219], ["N", 0.0, 0.8333, 0.1219], ["N", 1.0, 0.3333, 0.1219], ["Ga", 0.1667, 0.6667, 0.1628], ["Ga", 0.3333, 1.0, 0.1628], ["Ga", 0.1667, 0.1667, 0.1628], ["Ga", 0.3333, 0.5, 0.1628], ["Ga", 0.5, 0.8333, 0.1628], ["Ga", 0.5, 0.3333, 0.1628], ["Ga", 0.6667, 0.6667, 0.1628], ["Ga", 0.8333, 1.0, 0.1628], ["Ga", 0.6667, 0.1667, 0.1628], ["Ga", 0.8333, 0.5, 0.1628], ["Ga", 0.0, 0.8333, 0.1628], ["Ga", 1.0, 0.3333, 0.1628], ["N", 0.0, 0.5, 0.1761], ["N", 0.1667, 0.8333, 0.1761], ["N", 0.0, 0.0, 0.1761], ["N", 0.1667, 0.3333, 0.1761], ["N", 0.3333, 0.6667, 0.1761], ["N", 0.3333, 0.1667, 0.1761], ["N", 0.5, 0.5, 0.1761], ["N", 0.6667, 0.8333, 0.1761], ["N", 0.5, 0.0, 0.1761], ["N", 0.6667, 0.3333, 0.1761], ["N", 0.8333, 0.6667, 0.1761], ["N", 0.8333, 0.1667, 0.1761], ["Ga", 0.0, 0.5, 0.217], ["Ga", 0.1667, 0.8333, 0.217], ["Ga", 0.0, 0.0, 0.217], ["Ga", 0.1667, 0.3333, 0.217], ["Ga", 0.3333, 0.6667, 0.217], ["Ga", 0.3333, 0.1667, 0.217], ["Ga", 0.5, 0.5, 0.217], ["Ga", 0.6667, 0.8333, 0.217], ["Ga", 0.5, 0.0, 0.217], ["Ga", 0.6667, 0.3333, 0.217], ["Ga", 0.8333, 0.6667, 0.217], ["Ga", 0.8333, 0.1667, 0.217], ["N", 0.1667, 0.6667, 0.2304], ["N", 0.3333, 1.0, 0.2304], ["N", 0.1667, 0.1667, 0.2304], ["N", 0.3333, 0.5, 0.2304], ["N", 0.5, 0.8333, 0.2304], ["N", 0.5, 0.3333, 0.2304], ["N", 0.6667, 0.6667, 0.2304], ["N", 0.8333, 1.0, 0.2304], ["N", 0.6667, 0.1667, 0.2304], ["N", 0.8333, 0.5, 0.2304], ["N", 0.0, 0.8333, 0.2304], ["N", 1.0, 0.3333, 0.2304], ["H", 0.3333, 1.0, 0.2517], ["H", 0.1667, 0.1667, 0.2517], ["H", 0.3333, 0.5, 0.2517], ["H", 0.5, 0.8333, 0.2517], ["H", 0.6667, 0.6667, 0.2517], ["H", 0.6667, 0.1667, 0.2517], ["H", 0.8333, 0.5, 0.2517], ["H", 0.0, 0.8333, 0.2517], ["H", 1.0, 0.3333, 0.2517], ["Sc", 0.9931, 0.8293, 0.6489], ["N", 0.2388, 0.4108, 0.7204], ["O", 0.5386, 0.416, 0.9045], ["O", 0.913, 0.6371, 0.7395], ["Y", 0.1591, 0.6619, 0.6453], ["O", 0.7042, 0.2678, 0.8962], ["O", 0.4048, 0.2166, 0.7942], ["O", 0.8044, 0.537, 0.8606], ["O", 0.5571, 0.0401, 0.8421], ["O", 0.6303, 0.0128, 0.9226], ["Y", 0.1537, 0.9564, 0.9385], ["Sc", 0.4958, 0.8275, 0.6573], ["N", 0.905, 0.14, 0.9037], ["N", 0.3179, 0.1665, 0.9563], ["Sc", 0.2053, 0.0853, 0.7796], ["N", 0.6613, 0.822, 0.9575], ["Sc", 0.7703, 0.8286, 0.7803], ["O", 0.6307, 0.4319, 0.7255], ["Sc", 0.2559, 0.6224, 0.7077], ["N", 0.4467, 0.6778, 0.9106], ["O", 0.832, 0.8021, 0.68], ["O", 0.6797, 0.485, 0.6696], ["O", 0.2077, 0.5485, 0.7803], ["Sc", 0.4164, 0.6451, 0.8674], ["O", 0.9787, 0.071, 0.7181], ["Sc", 0.5181, 0.3273, 0.9428], ["O", 0.1237, 0.229, 0.7828], ["O", 0.5135, 0.6618, 0.6744], ["N", 0.7494, 0.0182, 0.7786], ["O", 0.5247, 0.4967, 0.9605], ["Sc", 0.5082, 0.336, 0.6436], ["O", 0.9725, 0.6399, 0.6702], ["Sc", 0.6297, 0.941, 0.8207], ["O", 0.3312, 0.803, 0.6783], ["Y", 0.0237, 0.5794, 0.8727], ["Sc", 0.4347, 0.1122, 0.8276], ["O", 0.1742, 0.3709, 0.9637], ["O", 0.0643, 0.2265, 0.6731], ["N", 0.9856, 0.9335, 0.7725], ["Sc", 0.2699, 0.421, 0.7631], ["N", 0.6618, 0.3057, 0.6266], ["N", 0.3421, 0.1647, 0.6264], ["N", 0.4745, 0.4639, 0.7651], ["Sc", 0.4991, 0.833, 0.9393], ["O", 0.6688, 0.9911, 0.6722], ["O", 0.1735, 0.3346, 0.6232], ["Sc", 0.9508, 0.1099, 0.7574], ["O", 0.555, 0.1156, 0.7507], ["O", 0.425, 0.7126, 0.7307], ["N", 0.9979, 0.4859, 0.6224], ["Sc", 0.6918, 0.1582, 0.6471], ["O", 0.9427, 0.3704, 0.8522], ["Sc", 0.6824, 0.6512, 0.6541], ["O", 0.4644, 0.4878, 0.8518], ["N", 0.0157, 0.4673, 0.9122], ["Sc", 0.0059, 0.8077, 0.8077], ["O", 0.1169, 0.2309, 0.856], ["Y", 0.6965, 0.0805, 0.8808], ["Y", 0.8375, 0.4899, 0.7022], ["Sc", 0.2078, 0.1863, 0.7036], ["O", 0.6216, 0.3233, 0.8297], ["O", 0.1228, 0.7858, 0.9626], ["Y", 0.5235, 0.5773, 0.721], ["O", 0.8222, 0.0493, 0.8436], ["Y", 0.6239, 0.6494, 0.9248], ["Y", 0.3204, 0.9951, 0.6551], ["Sc", 0.6249, 0.3532, 0.873], ["O", 0.0579, 0.5277, 0.7197], ["O", 0.225, 0.9459, 0.8082], ["N", 0.1465, 0.012, 0.6774], ["N", 0.7215, 0.744, 0.7421], ["Sc", 0.1641, 0.1532, 0.6425], ["O", 0.853, 0.3177, 0.6748], ["Sc", 0.7296, 0.5657, 0.7609], ["Y", 0.3148, 0.2908, 0.8778], ["Y", 0.2255, 0.5397, 0.9329], ["O", 0.9087, 0.2717, 0.7423], ["O", 0.7218, 0.3884, 0.7756], ["O", 0.3586, 0.6733, 0.6267], ["Y", 0.5231, 0.4416, 0.8102], ["Y", 0.9839, 0.2326, 0.8224], ["Sc", 0.8188, 0.0171, 0.9398], ["O", 0.4174, 0.1823, 0.8635], ["Sc", 0.8291, 0.4457, 0.82], ["O", 0.842, 0.1639, 0.6249], ["O", 0.2189, 0.367, 0.9081], ["Sc", 0.0051, 0.3348, 0.6435], ["N", 0.0039, 0.0182, 0.9567], ["O", 0.5082, 0.987, 0.6291], ["O", 0.8964, 0.3312, 0.797], ["Sc", 0.8324, 0.4983, 0.6388], ["N", 0.1663, 0.8474, 0.6271], ["Y", 0.7417, 0.6998, 0.8523], ["O", 0.1594, 0.0861, 0.9025], ["O", 0.5094, 0.5041, 0.6256], ["Sc", 0.4952, 0.2733, 0.7519], ["Sc", 0.0356, 0.3378, 0.7063], ["O", 0.9577, 0.8548, 0.8445], ["O", 0.8486, 0.1849, 0.962], ["Sc", 0.7458, 0.2145, 0.7685], ["Y", 0.2472, 0.7118, 0.8128], ["O", 0.4586, 0.8511, 0.7945], ["Y", 0.0068, 0.5125, 0.7657], ["N", 0.2369, 0.6378, 0.8561], ["N", 0.8217, 0.6695, 0.625], ["N", 0.0129, 0.6277, 0.8062], ["Y", 0.5332, 0.9051, 0.7538], ["N", 0.6977, 0.3468, 0.9583], ["O", 0.587, 0.7801, 0.8451], ["N", 0.975, 0.9937, 0.6294], ["O", 0.1601, 0.4978, 0.672], ["N", 0.7417, 0.6519, 0.8034], ["Sc", 0.1536, 0.2153, 0.9393], ["Sc", 0.0385, 0.3237, 0.8861], ["Y", 0.9386, 0.8422, 0.7239], ["Y", 0.9691, 0.0071, 0.8764], ["O", 0.3334, 0.7074, 0.9641], ["O", 0.3595, 0.3141, 0.6741], ["Y", 0.3332, 0.4802, 0.6539], ["Sc", 0.8222, 0.3087, 0.9321], ["O", 0.2872, 0.1512, 0.7403], ["Y", 0.8781, 0.0152, 0.6715], ["O", 0.7914, 0.8011, 0.8953]]}, "structure_after_r2scan": {"lattice_angstrom": [[9.567, 5.524, 0.0], [-9.567, 5.524, 0.0], [0.0, 0.0, 47.869]], "sites_fractional": [["Ga", 0.9994, 0.4983, 0.5844], ["Ga", 0.1657, 0.8368, 0.588], ["Ga", 0.9942, 0.9948, 0.5899], ["Ga", 0.1672, 0.331, 0.5843], ["Ga", 0.3344, 0.6652, 0.5873], ["Ga", 0.334, 0.1632, 0.5875], ["Ga", 0.5008, 0.4985, 0.586], ["Ga", 0.6677, 0.8331, 0.5784], ["Ga", 0.4986, 0.9991, 0.5887], ["Ga", 0.6641, 0.3269, 0.5872], ["Ga", 0.8342, 0.6683, 0.5867], ["Ga", 0.8343, 0.166, 0.5855], ["N", 0.1706, 0.6694, 0.5733], ["N", 0.3361, 0.9983, 0.5731], ["N", 0.1641, 0.1612, 0.5734], ["N", 0.3352, 0.5008, 0.573], ["N", 0.4992, 0.8333, 0.5736], ["N", 0.5001, 0.3328, 0.5728], ["N", 0.6646, 0.6648, 0.572], ["N", 0.8341, 0.0002, 0.5724], ["N", 0.6651, 0.1608, 0.5731], ["N", 0.8295, 0.4976, 0.5725], ["N", 0.9994, 0.8345, 0.5728], ["N", 1.0, 0.3297, 0.5716], ["Ga", 0.1673, 0.6681, 0.5325], ["Ga", 0.3335, 0.9997, 0.5326], ["Ga", 0.1664, 0.1649, 0.5327], ["Ga", 0.3337, 0.5003, 0.5321], ["Ga", 0.4976, 0.8339, 0.5317], ["Ga", 0.4999, 0.3325, 0.5324], ["Ga", 0.6667, 0.6643, 0.531], ["Ga", 0.8365, 0.0023, 0.5313], ["Ga", 0.6659, 0.1659, 0.5324], ["Ga", 0.8322, 0.4994, 0.5322], ["Ga", 0.0006, 0.8341, 0.5326], ["Ga", 0.0001, 0.3331, 0.5314], ["N", 0.0, 0.5, 0.5185], ["N", 0.1667, 0.8333, 0.5185], ["N", 0.0, 0.0, 0.5185], ["N", 0.1667, 0.3333, 0.5185], ["N", 0.3333, 0.6667, 0.5185], ["N", 0.3333, 0.1667, 0.5185], ["N", 0.5, 0.5, 0.5185], ["N", 0.6667, 0.8333, 0.5185], ["N", 0.5, 0.0, 0.5185], ["N", 0.6667, 0.3333, 0.5185], ["N", 0.8333, 0.6667, 0.5185], ["N", 0.8333, 0.1667, 0.5185], ["Ga", 0.0, 0.5, 0.4776], ["Ga", 0.1667, 0.8333, 0.4776], ["Ga", 0.0, 0.0, 0.4776], ["Ga", 0.1667, 0.3333, 0.4776], ["Ga", 0.3333, 0.6667, 0.4776], ["Ga", 0.3333, 0.1667, 0.4776], ["Ga", 0.5, 0.5, 0.4776], ["Ga", 0.6667, 0.8333, 0.4776], ["Ga", 0.5, 0.0, 0.4776], ["Ga", 0.6667, 0.3333, 0.4776], ["Ga", 0.8333, 0.6667, 0.4776], ["Ga", 0.8333, 0.1667, 0.4776], ["N", 0.1667, 0.6667, 0.4642], ["N", 0.3333, 1.0, 0.4642], ["N", 0.1667, 0.1667, 0.4642], ["N", 0.3333, 0.5, 0.4642], ["N", 0.5, 0.8333, 0.4642], ["N", 0.5, 0.3333, 0.4642], ["N", 0.6667, 0.6667, 0.4642], ["N", 0.8333, 1.0, 0.4642], ["N", 0.6667, 0.1667, 0.4642], ["N", 0.8333, 0.5, 0.4642], ["N", 0.0, 0.8333, 0.4642], ["N", 1.0, 0.3333, 0.4642], ["Ga", 0.1667, 0.6667, 0.4234], ["Ga", 0.3333, 1.0, 0.4234], ["Ga", 0.1667, 0.1667, 0.4234], ["Ga", 0.3333, 0.5, 0.4234], ["Ga", 0.5, 0.8333, 0.4234], ["Ga", 0.5, 0.3333, 0.4234], ["Ga", 0.6667, 0.6667, 0.4234], ["Ga", 0.8333, 1.0, 0.4234], ["Ga", 0.6667, 0.1667, 0.4234], ["Ga", 0.8333, 0.5, 0.4234], ["Ga", 0.0, 0.8333, 0.4234], ["Ga", 1.0, 0.3333, 0.4234], ["N", 0.0, 0.5, 0.41], ["N", 0.1667, 0.8333, 0.41], ["N", 0.0, 0.0, 0.41], ["N", 0.1667, 0.3333, 0.41], ["N", 0.3333, 0.6667, 0.41], ["N", 0.3333, 0.1667, 0.41], ["N", 0.5, 0.5, 0.41], ["N", 0.6667, 0.8333, 0.41], ["N", 0.5, 0.0, 0.41], ["N", 0.6667, 0.3333, 0.41], ["N", 0.8333, 0.6667, 0.41], ["N", 0.8333, 0.1667, 0.41], ["Ga", 0.0, 0.5, 0.3691], ["Ga", 0.1667, 0.8333, 0.3691], ["Ga", 0.0, 0.0, 0.3691], ["Ga", 0.1667, 0.3333, 0.3691], ["Ga", 0.3333, 0.6667, 0.3691], ["Ga", 0.3333, 0.1667, 0.3691], ["Ga", 0.5, 0.5, 0.3691], ["Ga", 0.6667, 0.8333, 0.3691], ["Ga", 0.5, 0.0, 0.3691], ["Ga", 0.6667, 0.3333, 0.3691], ["Ga", 0.8333, 0.6667, 0.3691], ["Ga", 0.8333, 0.1667, 0.3691], ["N", 0.1667, 0.6667, 0.3557], ["N", 0.3333, 1.0, 0.3557], ["N", 0.1667, 0.1667, 0.3557], ["N", 0.3333, 0.5, 0.3557], ["N", 0.5, 0.8333, 0.3557], ["N", 0.5, 0.3333, 0.3557], ["N", 0.6667, 0.6667, 0.3557], ["N", 0.8333, 1.0, 0.3557], ["N", 0.6667, 0.1667, 0.3557], ["N", 0.8333, 0.5, 0.3557], ["N", 0.0, 0.8333, 0.3557], ["N", 1.0, 0.3333, 0.3557], ["H", 0.3333, 1.0, 0.3344], ["H", 0.1667, 0.1667, 0.3344], ["H", 0.3333, 0.5, 0.3344], ["H", 0.5, 0.8333, 0.3344], ["H", 0.6667, 0.6667, 0.3344], ["H", 0.6667, 0.1667, 0.3344], ["H", 0.8333, 0.5, 0.3344], ["H", 0.0, 0.8333, 0.3344], ["H", 1.0, 0.3333, 0.3344], ["Ga", 0.0002, 0.5009, 0.0066], ["Ga", 0.1611, 0.8257, 0.9986], ["Ga", 0.999, 0.0058, 0.9958], ["Ga", 0.1694, 0.3395, 0.0008], ["Ga", 0.335, 0.6707, 0.0006], ["Ga", 0.3288, 0.1686, 0.9958], ["Ga", 0.5025, 0.4992, 0.9983], ["Ga", 0.6684, 0.8326, 0.9963], ["Ga", 0.4999, 0.0023, 0.007], ["Ga", 0.668, 0.3328, 0.996], ["Ga", 0.836, 0.6714, 0.0059], ["Ga", 0.833, 0.1667, 0.9993], ["N", 0.1666, 0.6662, 0.0148], ["N", 0.3288, 0.9984, 0.0121], ["N", 0.1658, 0.1697, 0.0128], ["N", 0.3395, 0.5058, 0.0132], ["N", 0.5038, 0.836, 0.0138], ["N", 0.5001, 0.3308, 0.0121], ["N", 0.6667, 0.667, 0.0132], ["N", 0.832, 0.9995, 0.0125], ["N", 0.6684, 0.1696, 0.0136], ["N", 0.8327, 0.5014, 0.0135], ["N", 0.0014, 0.8394, 0.0133], ["N", 0.9983, 0.3336, 0.0142], ["Ga", 0.1682, 0.6682, 0.0552], ["Ga", 0.331, 0.0009, 0.0539], ["Ga", 0.1665, 0.1663, 0.0531], ["Ga", 0.3347, 0.5004, 0.0538], ["Ga", 0.5016, 0.8326, 0.0546], ["Ga", 0.4992, 0.3323, 0.0527], ["Ga", 0.6646, 0.6667, 0.0542], ["Ga", 0.8336, 0.9992, 0.0529], ["Ga", 0.6689, 0.169, 0.0545], ["Ga", 0.8313, 0.4989, 0.0552], ["Ga", 0.0014, 0.8366, 0.0542], ["Ga", 0.0, 0.3315, 0.055], ["N", 0.0, 0.5, 0.0676], ["N", 0.1667, 0.8333, 0.0676], ["N", 0.0, 0.0, 0.0676], ["N", 0.1667, 0.3333, 0.0676], ["N", 0.3333, 0.6667, 0.0676], ["N", 0.3333, 0.1667, 0.0676], ["N", 0.5, 0.5, 0.0676], ["N", 0.6667, 0.8333, 0.0676], ["N", 0.5, 0.0, 0.0676], ["N", 0.6667, 0.3333, 0.0676], ["N", 0.8333, 0.6667, 0.0676], ["N", 0.8333, 0.1667, 0.0676], ["Ga", 0.0, 0.5, 0.1085], ["Ga", 0.1667, 0.8333, 0.1085], ["Ga", 0.0, 0.0, 0.1085], ["Ga", 0.1667, 0.3333, 0.1085], ["Ga", 0.3333, 0.6667, 0.1085], ["Ga", 0.3333, 0.1667, 0.1085], ["Ga", 0.5, 0.5, 0.1085], ["Ga", 0.6667, 0.8333, 0.1085], ["Ga", 0.5, 0.0, 0.1085], ["Ga", 0.6667, 0.3333, 0.1085], ["Ga", 0.8333, 0.6667, 0.1085], ["Ga", 0.8333, 0.1667, 0.1085], ["N", 0.1667, 0.6667, 0.1219], ["N", 0.3333, 1.0, 0.1219], ["N", 0.1667, 0.1667, 0.1219], ["N", 0.3333, 0.5, 0.1219], ["N", 0.5, 0.8333, 0.1219], ["N", 0.5, 0.3333, 0.1219], ["N", 0.6667, 0.6667, 0.1219], ["N", 0.8333, 1.0, 0.1219], ["N", 0.6667, 0.1667, 0.1219], ["N", 0.8333, 0.5, 0.1219], ["N", 0.0, 0.8333, 0.1219], ["N", 1.0, 0.3333, 0.1219], ["Ga", 0.1667, 0.6667, 0.1628], ["Ga", 0.3333, 1.0, 0.1628], ["Ga", 0.1667, 0.1667, 0.1628], ["Ga", 0.3333, 0.5, 0.1628], ["Ga", 0.5, 0.8333, 0.1628], ["Ga", 0.5, 0.3333, 0.1628], ["Ga", 0.6667, 0.6667, 0.1628], ["Ga", 0.8333, 1.0, 0.1628], ["Ga", 0.6667, 0.1667, 0.1628], ["Ga", 0.8333, 0.5, 0.1628], ["Ga", 0.0, 0.8333, 0.1628], ["Ga", 1.0, 0.3333, 0.1628], ["N", 0.0, 0.5, 0.1761], ["N", 0.1667, 0.8333, 0.1761], ["N", 0.0, 0.0, 0.1761], ["N", 0.1667, 0.3333, 0.1761], ["N", 0.3333, 0.6667, 0.1761], ["N", 0.3333, 0.1667, 0.1761], ["N", 0.5, 0.5, 0.1761], ["N", 0.6667, 0.8333, 0.1761], ["N", 0.5, 0.0, 0.1761], ["N", 0.6667, 0.3333, 0.1761], ["N", 0.8333, 0.6667, 0.1761], ["N", 0.8333, 0.1667, 0.1761], ["Ga", 0.0, 0.5, 0.217], ["Ga", 0.1667, 0.8333, 0.217], ["Ga", 0.0, 0.0, 0.217], ["Ga", 0.1667, 0.3333, 0.217], ["Ga", 0.3333, 0.6667, 0.217], ["Ga", 0.3333, 0.1667, 0.217], ["Ga", 0.5, 0.5, 0.217], ["Ga", 0.6667, 0.8333, 0.217], ["Ga", 0.5, 0.0, 0.217], ["Ga", 0.6667, 0.3333, 0.217], ["Ga", 0.8333, 0.6667, 0.217], ["Ga", 0.8333, 0.1667, 0.217], ["N", 0.1667, 0.6667, 0.2304], ["N", 0.3333, 1.0, 0.2304], ["N", 0.1667, 0.1667, 0.2304], ["N", 0.3333, 0.5, 0.2304], ["N", 0.5, 0.8333, 0.2304], ["N", 0.5, 0.3333, 0.2304], ["N", 0.6667, 0.6667, 0.2304], ["N", 0.8333, 1.0, 0.2304], ["N", 0.6667, 0.1667, 0.2304], ["N", 0.8333, 0.5, 0.2304], ["N", 0.0, 0.8333, 0.2304], ["N", 1.0, 0.3333, 0.2304], ["H", 0.3333, 1.0, 0.2517], ["H", 0.1667, 0.1667, 0.2517], ["H", 0.3333, 0.5, 0.2517], ["H", 0.5, 0.8333, 0.2517], ["H", 0.6667, 0.6667, 0.2517], ["H", 0.6667, 0.1667, 0.2517], ["H", 0.8333, 0.5, 0.2517], ["H", 0.0, 0.8333, 0.2517], ["H", 1.0, 0.3333, 0.2517], ["Sc", 0.9912, 0.8305, 0.6494], ["N", 0.2332, 0.4112, 0.7205], ["O", 0.5333, 0.4157, 0.9043], ["O", 0.9089, 0.6384, 0.7399], ["Y", 0.1552, 0.6621, 0.6461], ["O", 0.6963, 0.258, 0.8952], ["O", 0.3979, 0.2194, 0.7946], ["O", 0.7961, 0.5372, 0.8611], ["O", 0.559, 0.0503, 0.8406], ["O", 0.6243, 0.0078, 0.9224], ["Y", 0.1523, 0.9594, 0.938], ["Sc", 0.4913, 0.8263, 0.6574], ["N", 0.8994, 0.1408, 0.9039], ["N", 0.3136, 0.167, 0.9563], ["Sc", 0.1995, 0.0867, 0.7797], ["N", 0.6563, 0.8174, 0.9576], ["Sc", 0.7646, 0.8302, 0.7802], ["O", 0.6272, 0.4329, 0.726], ["Sc", 0.25, 0.6186, 0.7081], ["N", 0.4409, 0.6751, 0.911], ["O", 0.8298, 0.8036, 0.6799], ["O", 0.6767, 0.4844, 0.6699], ["O", 0.2018, 0.5489, 0.7805], ["Sc", 0.4098, 0.6533, 0.8676], ["O", 0.9749, 0.0741, 0.718], ["Sc", 0.5133, 0.326, 0.9424], ["O", 0.1184, 0.231, 0.7829], ["O", 0.5103, 0.6614, 0.6742], ["N", 0.7453, 0.0206, 0.7785], ["O", 0.5234, 0.4954, 0.9605], ["Sc", 0.505, 0.3363, 0.6441], ["O", 0.9696, 0.6403, 0.6705], ["Sc", 0.6265, 0.9438, 0.8204], ["O", 0.3275, 0.8024, 0.6782], ["Y", 0.0164, 0.5818, 0.8723], ["Sc", 0.4306, 0.1179, 0.8276], ["O", 0.1682, 0.371, 0.9636], ["O", 0.062, 0.2265, 0.6732], ["N", 0.9796, 0.9357, 0.7722], ["Sc", 0.2649, 0.4218, 0.7634], ["N", 0.6596, 0.3064, 0.6266], ["N", 0.3398, 0.1653, 0.6264], ["N", 0.4699, 0.4656, 0.7651], ["Sc", 0.4942, 0.8296, 0.9395], ["O", 0.6656, 0.9901, 0.6718], ["O", 0.1706, 0.3345, 0.6232], ["Sc", 0.9468, 0.112, 0.7575], ["O", 0.5474, 0.1138, 0.7514], ["O", 0.4202, 0.7119, 0.7307], ["N", 0.9952, 0.4864, 0.6227], ["Sc", 0.6895, 0.1586, 0.6472], ["O", 0.9421, 0.3772, 0.8518], ["Sc", 0.6794, 0.6505, 0.655], ["O", 0.4573, 0.4972, 0.8516], ["N", 0.0066, 0.4667, 0.9121], ["Sc", 0.9984, 0.8075, 0.808], ["O", 0.1135, 0.236, 0.8561], ["Y", 0.6867, 0.0681, 0.88], ["Y", 0.8339, 0.4907, 0.7027], ["Sc", 0.2041, 0.1874, 0.7038], ["O", 0.6141, 0.3264, 0.8301], ["O", 0.1162, 0.7873, 0.9624], ["Y", 0.5193, 0.5786, 0.7217], ["O", 0.823, 0.053, 0.8431], ["Y", 0.6188, 0.647, 0.9243], ["Y", 0.3175, 0.9947, 0.6552], ["Sc", 0.6203, 0.3507, 0.8731], ["O", 0.0516, 0.5266, 0.7198], ["O", 0.2188, 0.944, 0.8072], ["N", 0.1441, 0.0122, 0.6772], ["N", 0.7176, 0.7447, 0.7421], ["Sc", 0.1617, 0.1535, 0.643], ["O", 0.8491, 0.3175, 0.6746], ["Sc", 0.7248, 0.5661, 0.7611], ["Y", 0.3128, 0.2996, 0.8779], ["Y", 0.217, 0.5396, 0.9327], ["O", 0.9011, 0.272, 0.7425], ["O", 0.7105, 0.3871, 0.7765], ["O", 0.3559, 0.673, 0.6267], ["Y", 0.5183, 0.4463, 0.8104], ["Y", 0.9823, 0.2386, 0.8222], ["Sc", 0.8137, 0.0098, 0.9389], ["O", 0.4094, 0.1859, 0.8635], ["Sc", 0.8227, 0.4466, 0.8203], ["O", 0.8394, 0.1639, 0.6249], ["O", 0.21, 0.3686, 0.9081], ["Sc", 0.0027, 0.3348, 0.6439], ["N", 0.0012, 0.0175, 0.9566], ["O", 0.5065, 0.9872, 0.6287], ["O", 0.8881, 0.3313, 0.7972], ["Sc", 0.8295, 0.498, 0.6394], ["N", 0.164, 0.847, 0.6272], ["Y", 0.7354, 0.7026, 0.8529], ["O", 0.1561, 0.0921, 0.9028], ["O", 0.5068, 0.5031, 0.6256], ["Sc", 0.491, 0.2749, 0.753], ["Sc", 0.0285, 0.3353, 0.7067], ["O", 0.954, 0.8527, 0.8456], ["O", 0.8417, 0.1771, 0.9616], ["Sc", 0.7388, 0.214, 0.7689], ["Y", 0.2418, 0.7195, 0.8125], ["O", 0.457, 0.8449, 0.7945], ["Y", 0.0009, 0.5114, 0.766], ["N", 0.2353, 0.6565, 0.8565], ["N", 0.8179, 0.6686, 0.6252], ["N", 0.0056, 0.6275, 0.8063], ["Y", 0.5296, 0.9047, 0.7536], ["N", 0.6903, 0.3392, 0.9578], ["O", 0.5869, 0.7963, 0.8489], ["N", 0.9732, 0.9938, 0.6291], ["O", 0.1564, 0.4965, 0.6721], ["N", 0.7354, 0.6568, 0.8041], ["Sc", 0.1442, 0.2144, 0.9386], ["Sc", 0.0303, 0.3246, 0.8859], ["Y", 0.9343, 0.8434, 0.7246], ["Y", 0.9679, 0.0114, 0.8757], ["O", 0.3276, 0.7088, 0.9642], ["O", 0.3549, 0.313, 0.674], ["Y", 0.3301, 0.4805, 0.654], ["Sc", 0.8125, 0.2973, 0.931], ["O", 0.2822, 0.1536, 0.7407], ["Y", 0.8741, 0.0158, 0.6716], ["O", 0.7889, 0.8081, 0.8964]]}, "definitions": "The barrier for holes is the channel's valence edge less the insulator's, and that for electrons is the insulator's conduction edge less the channel's. By our own rule, the glass's valence edge passes over one filled level for every 20 anions, which in oxides usually puts it 0.2 to 0.7 eV under the highest, and with nitrogen can put it further. Its conduction edge passes over up to as many empty levels that are spread over fewer than ten atoms.", "run_times": ["r²SCAN and HSE06 on the channel's crystal (4 atoms): 11 s on 16 vCPUs (Intel Xeon).", "melt, quench and vibrations of the glass with PET-MAD, 6 runs (104 atoms): 1,626 to 2,167 s each on 4 vCPUs (AMD EPYC).", "r²SCAN relaxation of the glass in the DFT code, 6 runs (104 atoms): 159 to 746 s each on 16 vCPUs (Intel Xeon).", "levels of the glass in the DFT code, once with HSE06 and twice with dielectric-dependent PBE0, 6 runs (104 atoms): 358 to 598 s each on 16 vCPUs (Intel Xeon).", "melt and quench of the insulator on the channel with PET-MAD, 10 runs (291 atoms): 619 to 1,644 s each on 16 vCPUs (AMD EPYC, Intel Xeon).", "r²SCAN relaxation of the stack in the DFT code, 10 runs (381 atoms): 455 to 1,761 s each on 16 vCPUs (Intel Xeon)."]}